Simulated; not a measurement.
{"material": "amorphous SiO₂/largely crystalline HfO₂ with an oxide layer of 50% La and 50% Nb", "family": "dipole layers between amorphous silica and largely crystalline hafnia", "design": {"dopant": "La", "codopant": "Nb", "share": 50}, "added_cations_1e14_per_cm2": {"La": 3.63, "Nb": 3.63}, "method": "Learned potentials made this structure. NEP89 quenched the two films, and PET-MAD relaxed them, and then, with every mass set to 25 u, melted the middle of the stack at 5000 K, held it at 3200 K for 4.5 ps, cooled it to 1400 K in 9 ps and then to 100 K, and relaxed it. r²SCAN at 500 eV (PAW, Γ point, dipole correction) then relaxed it for up to 12 steps, towards 0.12 eV/Å. Atoms tagged 0 stayed where the potentials put them, and those tagged 2 moved as one body. The undoped stacks' and crystalline oxides' values were calculated beforehand in the DFT code, with the same PAW files. A threshold shift is the vacuum step of a blank, which is the same stack with a layer of HfO₂, less this stack's.", "check_against_measurements": "This method missed its check: for six elements, differences between mean shifts were 0.32 V off, where 0.25 was allowed and predicting no change gives 0.44. That supports a large change's direction, and not its size. The other quantities are unchecked. No measured shift was compared for Nb.", "limits": "There is no silicon channel, gate metal or fixed charge, and the layer was put at the interface by hand. The potentials have no explicit long-range electrostatics. PET-MAD's energies favour large dipoles more than r²SCAN's do, so it probably exaggerates differences between layers. The slab's free faces can set its gap. The melt's height is fixed by an assumed volume for each oxide, which the added thickness mostly repeats.", "note": "This is one small glass. Its step scatters from glass to glass by 0.6 to 1.2 V, depending on the layer, so only the mean of many is a prediction. A state's shares are as the DFT code divides it among the atoms, and another division would give other shares.", "zero_of_the_shifts": "The blank only adds HfO₂ to HfO₂, which should shift nothing, yet its vacuum step lies 0.26 ± 0.05 V from that of the stack with no layer, for an unknown cause. So the zero of these shifts is unsure by about that much, and those from the blank were mostly more negative than the measured ones.", "threshold_shift_of_all_cells_V": {"mean": -0.347, "standard_error": 0.067, "cells": 127, "mean_from_the_stack_with_no_layer": -0.077}, "r2SCAN": {"vacuum_step_hafnia_less_silica_eV": -0.987, "slab_gap_eV": 3.411, "highest_filled_state_shares": {"O": 0.95, "Si": 0.0, "Hf": 0.05, "Nb": 0.0, "La": 0.0}, "lowest_empty_state_shares": {"O": 0.33, "Si": 0.0, "Hf": 0.07, "Nb": 0.59, "La": 0.02}, "threshold_shift_V": -0.408, "largest_force_left_eV_per_angstrom": 0.367, "dopants": {"La": {"effective_coordination_number": 5.95, "oxygen_bond_angstrom": 2.472, "share_of_its_oxygens_on_Si": 0.38, "share_of_its_oxygens_on_Hf": 0.67}, "Nb": {"effective_coordination_number": 5.08, "oxygen_bond_angstrom": 1.954, "share_of_its_oxygens_on_Si": 0.18, "share_of_its_oxygens_on_Hf": 0.73}}, "Si_O_Si_bridges": 43, "oxygens_on_one_Si": 10, "O_O_bonds": 0}, "structure_from_the_learned_potentials": {"cell_angstrom": [10.5, 10.5, 30.0], "elements": "O O Si O Si O O O O O Si Si O O O O O O O Si O O Si O O O O O Si O O O O Si O Si O Si O O Si O O O Si O O O Si O Si Si Si Si Si O O O O O O O O O Si Si Si Si O Si O Si O O O Hf O O O O O O O Hf Hf O O O O O Hf Hf O O O O O O Hf Hf O O Hf O Hf O O Hf Hf O Hf Hf O O Hf O Hf O O Hf O O O O O O Hf O Hf O O Hf O O O Hf O Hf Hf O O Hf Hf O O O Nb O O Nb La La O O O O Nb La La O O O O O O O O Nb", "tags": "111011001000011111000100110010101011101010011011010000000011000001111111212212121112222111212211112111111221122112221222212122221122111211222112111111111111111111111111", "positions_angstrom": [[4.217, 2.621, 14.213], [10.243, 4.611, 9.679], [1.067, 0.642, 9.317], [2.556, 7.418, 8.876], [3.387, 1.947, 12.989], [0.066, 2.942, 12.872], [2.048, 0.667, 8.049], [3.734, 3.728, 6.115], [1.306, 9.65, 9.956], [0.396, 8.59, 7.831], [4.088, 7.032, 8.525], [5.14, 9.681, 6.996], [4.251, 5.845, 7.438], [2.097, 1.232, 13.669], [8.76, 3.155, 14.717], [1.012, 5.355, 11.89], [0.281, 7.201, 10.086], [1.18, 1.722, 10.544], [7.866, 5.01, 7.726], [4.957, 4.532, 6.8], [5.914, 10.472, 8.198], [8.038, 0.052, 9.695], [1.022, 4.642, 8.689], [4.654, 8.32, 7.736], [9.121, 2.227, 10.761], [6.432, 8.767, 10.301], [7.579, 8.41, 8.027], [7.849, 2.363, 8.466], [10.445, 1.885, 11.65], [9.134, 9.117, 5.954], [2.401, 9.229, 13.17], [1.551, 3.405, 7.777], [7.149, 4.395, 10.134], [1.189, 8.236, 9.179], [5.841, 0.613, 19.18], [10.366, 5.808, 10.792], [4.651, 8.456, 12.1], [7.139, 3.821, 8.546], [3.632, 5.648, 11.968], [9.204, 5.132, 5.583], [2.507, 4.707, 11.389], [6.347, 9.361, 5.921], [3.873, 10.435, 6.323], [2.281, 4.782, 9.753], [3.984, 9.634, 13.007], [7.524, 7.031, 5.84], [6.474, 6.517, 11.784], [2.915, 3.202, 11.985], [2.306, 0.413, 6.465], [7.203, 4.383, 12.91], [7.704, 5.474, 6.178], [7.001, 9.549, 9.021], [0.225, 5.644, 5.971], [2.143, 3.384, 6.235], [7.676, 8.526, 6.401], [5.615, 3.677, 8.016], [6.231, 4.824, 5.771], [2.024, 1.841, 5.732], [4.865, 6.775, 9.878], [10.127, 0.976, 8.639], [0.423, 7.21, 5.515], [0.58, 5.734, 7.564], [1.295, 9.807, 5.799], [1.266, 4.502, 5.406], [0.193, 8.676, 6.24], [5.568, 7.646, 11.05], [7.43, 5.222, 11.519], [8.775, 1.432, 9.395], [8.964, 5.834, 11.589], [10.284, 2.652, 14.499], [0.817, 3.512, 15.493], [7.772, 4.414, 14.494], [9.209, 6.868, 22.759], [5.679, 5.951, 18.935], [7.46, 9.62, 24.533], [5.712, 8.332, 24.153], [4.007, 0.237, 20.975], [2.214, 4.348, 22.569], [2.196, 5.934, 14.735], [3.963, 1.938, 24.592], [3.65, 4.045, 16.383], [9.327, 2.773, 18.86], [2.363, 0.29, 19.146], [9.216, 3.089, 24.157], [0.461, 0.504, 23.059], [5.717, 4.34, 22.572], [0.465, 1.938, 24.586], [0.628, 6.713, 17.109], [0.424, 0.185, 20.828], [9.033, 0.301, 18.975], [9.21, 8.332, 24.152], [9.179, 9.362, 20.416], [3.957, 9.622, 24.527], [7.461, 7.18, 24.58], [2.087, 5.473, 18.885], [5.275, 3.327, 18.64], [3.925, 3.012, 20.711], [4.16, 8.343, 20.212], [7.461, 5.749, 23.053], [2.072, 5.269, 16.53], [7.335, 2.99, 20.334], [3.889, 5.556, 20.817], [5.818, 9.601, 20.5], [9.329, 5.653, 18.945], [3.829, 6.744, 19.039], [3.958, 7.182, 24.579], [3.961, 4.377, 24.525], [2.17, 4.04, 20.44], [0.463, 1.472, 19.179], [0.457, 9.623, 24.524], [3.96, 5.751, 23.053], [5.702, 4.402, 20.38], [7.47, 5.4, 20.94], [7.465, 1.936, 24.594], [3.962, 0.504, 23.065], [0.463, 4.379, 24.52], [0.944, 8.96, 17.095], [5.715, 9.59, 22.574], [2.212, 6.87, 22.755], [5.716, 3.086, 24.16], [2.214, 1.618, 22.771], [7.549, 0.216, 21.002], [5.711, 6.864, 22.763], [0.389, 8.108, 20.736], [2.209, 9.594, 22.569], [9.214, 4.343, 22.57], [2.214, 3.09, 24.155], [5.714, 1.615, 22.778], [2.27, 9.377, 20.485], [7.162, 2.007, 17.287], [9.212, 1.618, 22.773], [7.463, 0.501, 23.066], [0.459, 2.985, 20.719], [0.594, 0.412, 17.398], [7.38, 8.355, 19.972], [2.21, 8.334, 24.148], [6.424, 4.188, 15.391], [3.962, 1.597, 19.248], [0.46, 5.753, 23.047], [7.466, 4.376, 24.528], [9.205, 9.593, 22.573], [5.367, 2.969, 16.685], [9.17, 4.182, 20.413], [0.462, 7.183, 24.575], [5.207, 7.02, 15.011], [2.118, 2.729, 18.745], [4.462, 8.337, 16.011], [4.251, 1.398, 17.164], [9.738, 8.293, 18.567], [0.404, 6.763, 19.256], [2.271, 1.546, 16.004], [7.518, 7.088, 18.044], [4.626, 9.612, 14.512], [10.438, 1.063, 14.8], [0.464, 5.515, 20.864], [8.509, 5.795, 14.854], [7.632, 1.609, 18.99], [4.444, 5.103, 13.984], [0.014, 6.655, 14.124], [4.152, 0.632, 12.322], [10.234, 0.402, 12.222], [10.382, 8.459, 12.824], [5.676, 8.506, 17.401], [1.998, 8.074, 18.873], [3.501, 6.766, 17.034], [2.747, 9.329, 16.401], [0.237, 8.873, 15.254], [0.651, 9.939, 13.581]]}, "structure_after_r2SCAN": {"cell_angstrom": [10.5, 10.5, 30.0], "elements": "O O Si O Si O O O O O Si Si O O O O O O O Si O O Si O O O O O Si O O O O Si O Si O Si O O Si O O O Si O O O Si O Si Si Si Si Si O O O O O O O O O Si Si Si Si O Si O Si O O O Hf O O O O O O O Hf Hf O O O O O Hf Hf O O O O O O Hf Hf O O Hf O Hf O O Hf Hf O Hf Hf O O Hf O Hf O O Hf O O O O O O Hf O Hf O O Hf O O O Hf O Hf Hf O O Hf Hf O O O Nb O O Nb La La O O O O Nb La La O O O O O O O O Nb", "tags": "111011001000011111000100110010101011101010011011010000000011000001111111212212121112222111212211112111111221122112221222212122221122111211222112111111111111111111111111", "positions_angstrom": [[4.51, 2.462, 14.038], [10.22, 4.582, 9.642], [1.065, 0.634, 9.301], [2.556, 7.418, 8.876], [3.421, 1.889, 12.955], [-0.016, 2.819, 12.835], [2.048, 0.667, 8.049], [3.734, 3.728, 6.115], [1.316, 9.647, 9.953], [0.396, 8.59, 7.831], [4.088, 7.032, 8.525], [5.14, 9.681, 6.996], [4.251, 5.845, 7.438], [2.103, 1.329, 13.671], [8.56, 2.899, 14.554], [0.978, 5.286, 11.843], [0.272, 7.161, 10.042], [1.199, 1.747, 10.497], [7.866, 5.01, 7.726], [4.957, 4.532, 6.8], [5.914, 10.472, 8.198], [8.041, 0.041, 9.698], [1.022, 4.642, 8.689], [4.654, 8.32, 7.736], [9.115, 2.24, 10.716], [6.389, 8.783, 10.293], [7.579, 8.41, 8.027], [7.849, 2.363, 8.466], [10.434, 1.829, 11.564], [9.134, 9.117, 5.954], [2.232, 9.175, 13.036], [1.551, 3.405, 7.777], [7.119, 4.383, 10.129], [1.189, 8.236, 9.179], [5.6, 0.039, 18.718], [10.341, 5.775, 10.752], [4.541, 8.369, 12.028], [7.139, 3.821, 8.546], [3.608, 5.641, 12.006], [9.204, 5.132, 5.583], [2.512, 4.679, 11.395], [6.347, 9.361, 5.921], [3.873, 10.435, 6.323], [2.282, 4.766, 9.757], [3.849, 9.506, 12.964], [7.524, 7.031, 5.84], [6.508, 6.541, 11.753], [2.966, 3.185, 11.99], [2.306, 0.413, 6.465], [7.094, 4.359, 12.894], [7.704, 5.474, 6.178], [7.001, 9.549, 9.021], [0.225, 5.644, 5.971], [2.143, 3.384, 6.235], [7.676, 8.526, 6.401], [5.615, 3.677, 8.016], [6.231, 4.824, 5.771], [2.024, 1.841, 5.732], [4.88, 6.73, 9.857], [10.122, 0.95, 8.624], [0.423, 7.21, 5.515], [0.58, 5.734, 7.564], [1.295, 9.807, 5.799], [1.266, 4.502, 5.406], [0.193, 8.676, 6.24], [5.551, 7.628, 11.022], [7.387, 5.195, 11.511], [8.768, 1.419, 9.373], [8.954, 5.728, 11.595], [10.078, 2.353, 14.37], [0.528, 3.13, 15.484], [7.625, 4.212, 14.473], [8.899, 6.233, 22.282], [5.372, 5.346, 18.457], [7.15, 8.986, 24.055], [5.402, 7.697, 23.675], [3.728, -0.347, 20.466], [1.904, 3.713, 22.092], [1.965, 5.397, 14.473], [3.654, 1.303, 24.114], [3.479, 3.658, 16.153], [9.016, 2.275, 18.374], [2.087, -0.214, 18.652], [8.906, 2.454, 23.68], [0.151, -0.131, 22.581], [5.408, 3.705, 22.095], [0.155, 1.303, 24.108], [0.375, 6.224, 16.639], [0.124, -0.444, 20.35], [8.64, -0.184, 18.588], [8.9, 7.698, 23.674], [8.789, 8.765, 19.936], [3.647, 8.987, 24.049], [7.151, 6.545, 24.102], [1.803, 4.982, 18.438], [5.19, 2.651, 18.21], [3.634, 2.448, 20.221], [3.764, 7.689, 20.039], [7.151, 5.114, 22.575], [1.751, 4.638, 16.249], [7.073, 2.39, 19.929], [3.593, 4.956, 20.337], [5.516, 8.911, 19.94], [8.986, 5.132, 18.472], [3.585, 6.26, 18.657], [3.649, 6.547, 24.101], [3.652, 3.742, 24.047], [1.872, 3.475, 19.956], [0.084, 0.938, 18.806], [0.147, 8.988, 24.046], [3.65, 5.116, 22.575], [5.418, 3.809, 19.905], [7.166, 4.803, 20.469], [7.156, 1.301, 24.116], [3.652, -0.131, 22.587], [0.153, 3.744, 24.043], [0.573, 8.448, 16.796], [5.405, 8.956, 22.097], [1.902, 6.236, 22.277], [5.406, 2.451, 23.682], [1.904, 0.983, 22.293], [7.181, -0.497, 20.57], [5.401, 6.23, 22.285], [-0.022, 7.452, 20.282], [1.899, 8.959, 22.091], [8.904, 3.708, 22.092], [1.904, 2.455, 23.678], [5.405, 0.98, 22.3], [1.997, 8.867, 20.026], [6.912, 1.436, 16.675], [8.902, 0.984, 22.296], [7.153, -0.134, 22.588], [0.163, 2.39, 20.293], [0.165, -0.13, 17.048], [7.1, 7.71, 19.434], [1.9, 7.699, 23.671], [6.316, 4.038, 15.421], [3.747, 1.027, 18.811], [0.151, 5.118, 22.57], [7.156, 3.742, 24.05], [8.896, 8.959, 22.095], [5.142, 2.432, 16.135], [8.852, 3.622, 19.945], [0.152, 6.548, 24.097], [5.427, 6.91, 15.24], [1.791, 2.213, 18.262], [4.18, 8.068, 16.034], [4.038, 0.865, 16.725], [9.436, 7.776, 18.071], [0.068, 6.205, 18.822], [1.924, 0.975, 15.915], [7.142, 6.409, 17.358], [4.426, 9.325, 14.478], [10.209, 0.746, 14.513], [0.162, 4.894, 20.374], [8.365, 5.557, 14.971], [7.26, 1.141, 18.441], [4.348, 5.076, 14.061], [-0.147, 6.332, 14.017], [4.074, 0.501, 12.309], [10.213, 0.282, 11.944], [10.184, 8.174, 12.48], [4.969, 8.094, 17.764], [1.687, 7.556, 18.474], [3.259, 6.387, 16.594], [2.41, 8.896, 16.117], [-0.03, 8.517, 14.923], [0.385, 9.611, 13.27]]}, "run_times": ["melt and quench of 2 cells with the learned potential PET-MAD, 64 runs (168 atoms): 2,417 to 5,120 s each on 4 vCPUs (AMD EPYC, Intel Xeon).", "r²SCAN relaxation, 127 runs (168 atoms): 125 to 1,059 s each on 16 vCPUs (AMD EPYC, Intel Xeon).", "HSE06 single point, 4 runs (168 atoms): 414 to 1,059 s each on 16 vCPUs (AMD EPYC, Intel Xeon)."]}